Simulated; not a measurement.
{"formula": "Al4TiO8", "space_group": "C2/m", "property": "elastic stiffness", "method": {"name": "r²SCAN, from the stresses under strains of about 1% with the atoms relaxed, at 0 K", "program": "dft", "known_error": "In our tests of r²SCAN on semiconductors and insulators without moments, the bulk modulus was typically 6% from the measured one (167 crystals), and the shear modulus 4%, mostly too high (57)."}, "notes": ["The constants are the independent ones, in Voigt's notation, with x along a and y in the plane of a and b.", "The first three moduli are a polycrystal's, as Hill's means of Reuss's and Voigt's bounds, and they give the sound speeds and the Debye temperature. The hydrostatic bulk modulus is a single crystal's, in the limit of zero pressure. The minimum conductivity is Cahill's estimate of what vibrations alone would carry in the same solid fully disordered, at high temperature, and isn't the crystal's.", "An elastically stable crystal can still have unstable vibrations.", "The remaining notes are on the crystal's structure and ground state.", "The gap in r²SCAN is typically 20 to 30% too narrow, by our tests."], "values": {"bulk_modulus_GPa": 186, "shear_modulus_GPa": 104, "young_modulus_GPa": 263, "poisson_ratio": 0.26, "elastically_stable": true, "elastic_constants_GPa": {"C11": 241, "C12": 135, "C13": 120, "C22": 436, "C23": 91.5, "C33": 372, "C44": 86.7, "C55": 93.8, "C66": 130, "C15": -28.8, "C25": -20.2, "C35": -22.0, "C46": -10.5}, "density_g_per_cm3": 3.57, "hydrostatic_bulk_modulus_GPa": 178, "bulk_modulus_bounds_GPa": [178, 194], "shear_modulus_bounds_GPa": [99.2, 109], "universal_anisotropy_index": 0.58, "bulk_over_shear_modulus": 1.79, "young_moduli_along_x_y_z_GPa": [172, 358, 310], "linear_compressibilities_along_x_y_z_per_TPa": [2.91, 1.13, 1.56], "longitudinal_sound_speed_km_per_s": 9.55, "transverse_sound_speed_km_per_s": 5.4, "mean_sound_speed_km_per_s": 6.01, "debye_temperature_K": 826, "minimum_lattice_thermal_conductivity_W_per_m_K": 2.4}, "structure": {"cell": {"a": 11.724, "b": 2.935, "c": 9.248, "beta": 123.82}, "sites": [["Al", "4i", 0.238, 0, 0.6323], ["Al", "4i", 0.4631, 0, 0.2892], ["Ti", "2a", 0, 0, 0], ["O", "4i", 0.1047, 0, 0.6846], ["O", "4i", 0.1702, 0, 0.2259], ["O", "4i", 0.3564, 0, 0.5435], ["O", "4i", 0.439, 0, 0.0834]], "relaxed_in": "r²SCAN", "starting_structure": "a calculated one, made by putting other elements into a structure from the Materials Project or the Crystallography Open Database and relaxing it with the learned potential PET-OMat"}, "ground_state": {"method": "r²SCAN", "program": "dft", "energy_above_hull_meV_per_atom": 21, "magnetic_order": "none"}, "run_times": {"this_property": ["r²SCAN relaxation in a fixed cell for the elastic constants, 9 runs (13 atoms, 144 k-points): from 13 s to 63 s (both of those: 5 steps) on 4 vCPUs, summing to 4.2 min."]}}